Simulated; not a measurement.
{"formula": "BaAu4Sb4", "space_group": "P4_2/n", "property": "plasma frequency and Fermi velocity", "method": {"name": "r²SCAN+rVV10", "program": "The DFT code and BoltzTraP2 26.3.1", "known_error": "In our tests on 28 metals, its plasma frequencies missed the measured ones by 13% in the median and were mostly too high, most of all in the magnets Fe and FeSn, at 1.7 and 2.6 times the measured."}, "notes": ["BoltzTraP2 interpolated the bands from 3334 irreducible k-points. The sums over the Fermi surface are at 300 K, without spin–orbit coupling. The plasma frequency is Drude's, unscreened. All electrons are taken to have one mean free path λ, which isn't calculated. Correlations that make electrons heavier are left out."], "structure": {"origin_choice": 2, "cell": {"a": 9.08, "c": 5.802}, "sites": [["Ba", "2a", 0.25, 0.25, 0.25], ["Au", "8g", 0.0389, 0.6193, 0.146], ["Sb", "8g", 0.0956, 0.6144, 0.6394]], "relaxed_in": "r²SCAN+rVV10", "starting_structure": "a calculated one from the Alexandria database"}, "values": {"plasma_frequency_eV": 3.21, "rms_fermi_velocity_1e5_m_per_s": 5.58, "resistivity_times_mean_free_path_1e-16_ohm_m2": 30.4, "lowest_plasma_frequency_eV": 1.99, "highest_plasma_frequency_eV": 4.79, "resistivity_times_mean_free_path_along_best_axis_1e-16_ohm_m2": 14.2, "resistivity_times_mean_free_path_along_worst_axis_1e-16_ohm_m2": 71.0}, "ground_state": {"method": "r²SCAN+rVV10", "program": "dft", "energy_above_hull_meV_per_atom": 108, "magnetic_order": "none"}, "notes_on_the_results": {"notes": ["The plasma frequency is 1.99 eV in the ab plane and 4.79 along c, with a root mean square of 3.21. On their own k-mesh, these sums have 0.34 states per eV and atom at the Fermi level.", "The resistivity times λ is 71.0 × 10⁻¹⁶ Ω m² in the ab plane and 14.2 along c, with a harmonic mean of 30.4."]}, "run_times": {"this_property": ["r²SCAN+rVV10 single point with band energies, 16 runs (18 atoms, 90 k-points): from 21 s (bands at 30 k-points) to 2.7 min (bands at 667 k-points) on 16 vCPUs, summing to 24 min.", "BoltzTraP2, band interpolation and Boltzmann transport, 5 runs (18 atoms): from 6 s (7 bands, 30 irreducible k-points) to 14 s (9 bands, 1,174 irreducible k-points) on 4 vCPUs (AMD EPYC), summing to 43 s.", "BoltzTraP2, band interpolation and Boltzmann transport (18 atoms, 9 bands, 3,334 irreducible k-points): 34 s on 32 vCPUs (AMD EPYC).", "Together these used 6.7 vCPU-hours."]}}